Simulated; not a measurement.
{"material": "amorphous Ge₁₄Sb₅Te₈₁", "nominal_atomic_percent": {"Ge": 14.0, "Sb": 5.0, "Te": 81.0}, "how_its_cells_were_made": "A learned potential (a NEP) cooled 6 melts of about 100 atoms (starting temperature 1200 K) at 0.7 K/ps, under 0.3 GPa, and another, PET-MAD, annealed them. VASP, in r²SCAN+rVV10 without spin, then relaxed each glass's atoms and volume at 0 K. The melts were cooled under a load, which was chosen to bring six trial glasses near their measured densities. So fast a quench leaves more disorder than a real glass has, and the composition may really crystallise or unmix.", "cell": "Number 4 of 6. One cell's values scatter about the glass's.", "atoms_in_the_cell": {"Ge": 14, "Sb": 6, "Te": 82}, "structure": {"method": "A learned potential's quench, last relaxed in r²SCAN+rVV10 by our DFT code.", "cubic_cell_side_angstrom": 15.356, "positions_angstrom": {"Ge": [[13.36, 11.38, 13.38], [7.87, 4.36, 0.26], [0.87, 13.27, 5.28], [9.16, 13.22, 9.01], [8.62, 1.61, 8.78], [0.82, 0.18, 2.03], [9.68, 11.19, 15.11], [6.25, 0.9, 1.71], [12.52, 6.23, 5.22], [14.72, 6.45, 2.28], [2.41, 0.15, 9.99], [4.52, 13.26, 3.32], [14.7, 1.5, 14.31], [14.77, 2.32, 10.75]], "Sb": [[15.28, 9.05, 5.26], [2.99, 9.06, 8.45], [12.32, 9.58, 2.18], [6.52, 10.22, 1.5], [9.97, 1.99, 2.09], [7.51, 14.27, 5.12]], "Te": [[0.7, 14.64, 14.77], [2.84, 3.37, 5.72], [8.62, 5.81, 5.69], [15.26, 15.09, 10.64], [9.93, 13.64, 14.19], [12.33, 2.83, 11.35], [10.66, 5.84, 12.88], [6.66, 13.8, 8.31], [7.48, 10.13, 14.2], [9.09, 3.98, 9.79], [12.43, 0.5, 2.1], [15.31, 9.01, 2.28], [13.52, 12.32, 2.51], [3.66, 14.01, 11.74], [8.89, 8.09, 4.13], [15.01, 11.97, 9.47], [9.0, 11.65, 11.11], [1.9, 12.91, 2.85], [8.64, 14.74, 2.33], [15.21, 0.31, 5.45], [12.63, 11.79, 10.86], [0.9, 5.16, 0.56], [13.66, 6.68, 13.67], [14.13, 2.56, 1.31], [11.66, 9.57, 14.31], [2.4, 12.47, 7.22], [3.45, 0.32, 13.95], [5.56, 13.23, 0.86], [7.01, 3.72, 11.6], [5.05, 11.23, 10.4], [2.59, 4.15, 2.64], [3.35, 7.41, 3.58], [0.74, 3.19, 12.84], [0.26, 3.2, 8.47], [15.02, 5.55, 4.7], [12.99, 3.22, 7.53], [3.13, 1.64, 1.55], [4.58, 2.66, 7.81], [9.54, 10.98, 2.37], [5.69, 8.5, 6.94], [9.72, 2.81, 14.62], [10.4, 7.13, 8.65], [11.14, 4.63, 3.5], [11.98, 8.84, 5.06], [13.01, 6.15, 7.87], [1.43, 6.38, 11.05], [3.05, 2.7, 10.27], [10.55, 2.23, 5.26], [15.25, 9.35, 8.51], [3.39, 15.1, 7.54], [7.14, 3.38, 2.59], [12.5, 0.67, 13.11], [14.13, 11.69, 5.34], [0.73, 8.06, 14.44], [4.2, 6.01, 5.88], [8.76, 6.81, 0.01], [2.76, 9.7, 5.07], [10.78, 8.09, 11.22], [7.4, 9.97, 9.59], [12.25, 6.4, 1.46], [5.27, 5.79, 10.81], [12.85, 13.37, 15.04], [6.41, 1.06, 14.09], [6.0, 11.68, 4.76], [7.13, 13.9, 13.24], [11.04, 14.22, 5.71], [10.55, 0.01, 9.61], [5.05, 0.22, 4.48], [2.21, 6.31, 8.29], [3.41, 11.95, 14.97], [14.22, 7.48, 10.97], [7.16, 6.44, 8.08], [5.35, 4.44, 14.8], [10.42, 11.93, 7.09], [6.51, 0.7, 9.98], [0.51, 10.59, 13.24], [7.98, 1.95, 6.19], [5.01, 6.79, 13.45], [3.89, 9.35, 0.55], [3.47, 9.04, 11.25], [13.2, 15.21, 7.32], [6.93, 7.37, 2.19]]}}, "density": {"method": "The volume that VASP's r²SCAN+rVV10 gave after the learned potential's quench.", "known_error": "It was about 4% under the measured density in 32 chalcogenide glasses and films.", "g_per_cm3": 5.6}, "thermal_conductivity": {"method": "Calculated by the harmonic theory of Allen and Feldman, in r²SCAN+rVV10 without spin, by our plane-wave PAW DFT code. That relaxed the cell's atoms again at its volume, to 0.003 eV/Å, and found its force constants by perturbation theory, at 300 eV and Γ. They were interpolated to 4×4×4 wavevectors. The long-ranged forces of the Born charges are left out in this cell, where the filled and empty levels at that k-point, which may be a defect's, lie within 0.5 eV, and the levels there are smeared by 0.05 eV. A mode's diffusivity sums its couplings to the others by the heat flux, and we gave that sum's delta function a Gaussian's standard deviation of 0.26 meV, which is four spacings of the lower half of the modes. The modes have Bose–Einstein statistics, and the structure is frozen at every temperature. Anharmonicity, the long free paths of sound waves, any electrons' heat and a film's interfaces are left out.", "known_error": "It usually reads low, and it failed its check on changes. For about 35 chalcogenide glasses and films at room temperature, it gave a median of about 0.75 of the measured value, and 0.6 to 1.15 for eight in ten. Most bulk selenides read about 0.7, as did Ge₂Sb₂Te₅, the best-measured film, while one laboratory's films and two Te-rich glasses mostly read high. It followed the changes among bulk Ge–Ga–Se glasses, but among like tellurides it did worse than assuming none. Other temperatures are unchecked, and many such glasses soften or crystallise below 600 K.", "at_300_k_w_per_m_k": 0.14, "along_x_y_and_z_at_300_k_w_per_m_k": [0.143, 0.138, 0.139], "by_temperature_w_per_m_k": {"100 K": 0.133, "150 K": 0.137, "200 K": 0.139, "250 K": 0.14, "300 K": 0.14, "400 K": 0.141, "500 K": 0.141, "600 K": 0.141}}, "run_times": ["r²SCAN+rVV10 relaxation, perturbation theory and Allen–Feldman sums in our DFT code (102 atoms): 3,166 s on 16 vCPUs (AMD EPYC)."]}